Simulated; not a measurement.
{"formula": "GaAlSb2", "space_group": "P-4m2", "property": "a dopant's or impurity's charge states, levels and formation energy", "of": {"defect": "Gd on Ga's site"}, "series": ["Guests on Ga's site in GaAlSb2 (P-4m2)", "Gd on Ga's site in different crystals"], "results": {"r²SCAN+rVV10": {"method": {"name": "r²SCAN+rVV10 supercell at one k-point, searched from several starting structures in PBEsol, corrected for its size, and set against HSE06's band edges, with the energies of the states that are stable or nearly so from a larger supercell of 96 atoms at four k-points, with the 4f electrons of Gd held in the core, as many as Gd³⁺ has", "program": "VASP 6.6.1 for the supercells and the alignment of the band edges, and our DFT code for the host's permittivities, gap in HSE06 and competing phases, with our own scripts for the search, the relaxations and the size correction", "known_error": "As it's run here, against 16 measured levels of s and p elements on a site (12 in Si or Ge), this method was 0.09 eV off on average, or 7% of the gap (34% at worst), where guessing mid-gap is 31% off. That passed our mark. It gave no value for 2 more. The tests of the method as it's run here weren't blind: the calculation, and our rules for which values count, were refined after results on those cases had been seen, though nothing was fitted to them. Any level at which the 4f shell of Gd gains or loses an electron is missing, and so is any charge that needs one. Formation energies were checked only for 8 interstitial 3d metals in Si, and were 0.43 eV (16%) from measured ones on average, and mostly too low.", "formation_energies": "They are VASP's, all lowered by 0.02 eV, which is our DFT code's difference from it on single points at a charge of 0, each with its own elements. That is because VASP's PAW files here are lighter."}, "values": {"host_band_gap_in_HSE06_eV": 1.09, "stable_charges": [0], "transition_levels": [], "formation_energy_with_fermi_level_at_valence_band_top_eV": {"+2": 2.88, "+1": 2.61, "0": 2.26, "-1": 3.79, "-2": 5.14}, "formation_energy_with_fermi_level_in_mid_gap_eV": 2.26, "growth_for_these_energies": {"favours_the_defect": "most", "chemical_potentials_from_elements_at_0_K_eV": {"Gd": -2.44, "Ga": -0.03}, "in_equilibrium_with": ["solid GaSb from the Materials Project", "solid GdSb from the Materials Project"]}}, "bader_charges": {"method": "Bader's partition of r²SCAN+rVV10's density in our DFT code, on VASP's structures and spins, in units of e. They are usually much smaller than formal charges.", "by_the_cell's_charge": {"0": {"guest": 1.56, "atom_that_it_replaces": 0.4, "nearest_neighbours": [{"element": "Sb", "count": 4, "mean_charge": -1.44, "in_the_perfect_crystal": -1.12}]}}}, "second_code": {"method": "Our DFT code repeated the stable states in r²SCAN+rVV10 as single points on VASP's structures and spins, with its own PAW files and its own energies of the elements. It then searched each for a lower electronic state, with the spin free and the atoms held. The structures, the band edges, any change in a larger supercell and any hydrogen-like estimate are taken from the first calculation, so those aren't checked.", "formation_energy_from_the_elements_in_mid_gap": {"VASP_eV": -0.13, "dft_eV": -0.15, "difference_as_percent": -13.5}, "search_by_charge": {"0": "It found no state more than 0.05 eV lower."}}}, "HSE06": {"method": {"name": "HSE06 supercell at one k-point, with the atoms relaxed from where r²SCAN+rVV10 left them after a search in PBEsol, and corrected for its size, with r²SCAN+rVV10's changes of energy in a larger supercell of 96 atoms at four k-points, with the 4f electrons of Gd held in the core, as many as Gd³⁺ has", "program": "Our DFT code, after the semilocal runs in VASP 6.6.1, with our own scripts for the search, the relaxations and the size correction", "known_error": "As it's run here, against 18 measured levels of s and p elements on a site (13 in Si or Ge), this method was 0.08 eV off on average, or 9% of the gap (36% at worst), and mostly too high, where guessing mid-gap is 32% off. That passed our mark. The tests of the method as it's run here weren't blind: the calculation, and our rules for which values count, were refined after results on those cases had been seen, though nothing was fitted to them. Any level at which the 4f shell of Gd gains or loses an electron is missing, and so is any charge that needs one."}, "values": {"host_band_gap_eV": 1.09, "stable_charges": [0], "transition_levels": []}}, "DD-RSH-CAM": {"method": {"name": "DD-RSH-CAM supercell at one k-point, with the atoms relaxed from where r²SCAN+rVV10 left them after a search in PBEsol, and corrected for its size, with r²SCAN+rVV10's changes of energy in a larger supercell of 96 atoms at four k-points, with the 4f electrons of Gd held in the core, as many as Gd³⁺ has", "program": "Our DFT code, after the semilocal runs in VASP 6.6.1, with our own scripts for the search, the relaxations and the size correction", "known_error": "As it's run here, against 16 measured levels of s and p elements on a site (13 in Si or Ge), this method was 0.10 eV off on average, or 10% of the gap (42% at worst), and mostly too high, where guessing mid-gap is 31% off. That passed our mark. It gave no value for 2 more. The tests of the method as it's run here weren't blind: the calculation, and our rules for which values count, were refined after results on those cases had been seen, though nothing was fitted to them. Any level at which the 4f shell of Gd gains or loses an electron is missing, and so is any charge that needs one."}, "values": {"host_band_gap_eV": 1.16, "stable_charges": [0], "transition_levels": []}}}, "agreement": "The functionals r²SCAN+rVV10, HSE06 and DD-RSH-CAM agree that this defect stays neutral, with no donor or acceptor level. These results aren't independent: the hybrids start from r²SCAN+rVV10's structures and spins, or from each other's, and try no other charge, and r²SCAN+rVV10 takes HSE06's band edges.", "formation_energy_from_the_elements_in_mid_gap": {"about": "The guest comes from its element at 0 K, and any atom that it replaces returns to its own, so no compound limits their chemical potentials. The Fermi level is in the middle of HSE06's gap, and each method has its own lowest charge there. The elements have r²SCAN's structures and magnetic orders in each method, but for weak moments and moves worth under 0.05 eV, and any change that r²SCAN found in a larger supercell is added in each. Unless it's noted otherwise, the r²SCAN and rev-vdW-DF2 values are VASP's, shifted by our DFT code's difference from it on single points in r²SCAN. The HSE06 value comes from the same code and supercells as its levels, with no dispersion forces. The rev-vdW-DF2 value comes from single points in VASP on r²SCAN's structures and spins, at each charge within 0.5 eV of the lowest in r²SCAN. HSE06's and rev-vdW-DF2's formation energies haven't been checked against measurements. The 4f electrons of Gd are held in the core, in the metal too, which may move all these values alike by some tenths of an eV.", "r²SCAN+rVV10": {"program": "VASP, shifted towards our DFT code", "charge": 0, "energy_eV": -0.15}, "HSE06": {"program": "our DFT code", "charge": 0, "energy_eV": -0.04, "by_charge_with_fermi_level_at_valence_band_top_eV": {"0": -0.04}}, "rev-vdW-DF2": {"program": "VASP, shifted towards our DFT code", "charge": 0, "energy_eV": 0.23}, "agreement": {"on_the_sign": "they disagree", "spread_eV": 0.38, "spread_as_percent_of_the_mean_size": 271}}, "explaining_quantities": {"about": "These are for the first supercell, and the charges that came out stable, except those whose energy is only an estimate. Each functional relaxes from the last one's structure, and stops once it's predicted to gain under 8 meV more (16 in r²SCAN, after its first step), so distances may be a few hundredths of an Å off its own minimum, or still the last one's. One k-point can split bonds that should be equal, by as much as 6% for a soft centre in a narrow gap, and so a splitting of that size doesn't show a real distortion. A guest's move off its site may be false too. Orbitals are Kohn–Sham ones at the supercell's one k-point, which misses the band edges, and count from that functional's own valence-band top with no correction for the cell's charge, so they aren't transition levels. The nearest atoms needn't all be bonded.", "host_band_edges_on_r²SCAN+rVV10's_structure_with_the_mean_potentials_aligned": {"r²SCAN+rVV10": {"valence_band_top_eV": 0.0, "conduction_band_bottom_eV": 0.73}, "HSE06": {"valence_band_top_eV": -0.23, "conduction_band_bottom_eV": 0.86}}, "host_static_permittivity_in_r²SCAN_principal_values": [13.6, 13.6, 13.6], "r²SCAN+rVV10": {"moments_and_shares": "within VASP's atomic spheres", "nearest_atoms_of_the_replaced_atom_Å": {"Sb": [2.65, 2.65, 2.65, 2.65]}, "by_charge": {"0": {"no_atom_moved_in_this_functional": true, "nearest_atoms_Å": {"Sb": [2.92, 2.93, 2.94, 2.95]}, "guest_off_its_site_Å": 0.11, "largest_move_of_a_host_atom_Å": 0.35, "the_cell's_moment_μB": 0, "highest_filled_orbital": {"eV": -0.22, "percent_on_the_guest": 8}, "lowest_empty_orbital": {"eV": 1.32, "percent_on_the_guest": 29}}}}, "HSE06": {"moments_and_shares": "Hirshfeld's and Voronoi's, in our DFT code", "nearest_atoms_of_the_replaced_atom_Å": {"Sb": [2.65, 2.65, 2.66, 2.66]}, "by_charge": {"0": {"nearest_atoms_Å": {"Sb": [2.95, 2.96, 2.96, 2.98]}, "guest_off_its_site_Å": 0.09, "largest_move_of_a_host_atom_Å": 0.36, "the_cell's_moment_μB": 0, "highest_filled_orbital": {"eV": -0.24, "percent_on_the_guest": 4}, "lowest_empty_orbital": {"eV": 1.71, "percent_on_the_guest": 14}}}}, "DD-RSH-CAM": {"moments_and_shares": "Hirshfeld's and Voronoi's, in our DFT code", "nearest_atoms_of_the_replaced_atom_Å": {"Sb": [2.66, 2.66, 2.66, 2.66]}, "by_charge": {"0": {"nearest_atoms_Å": {"Sb": [2.94, 2.95, 2.96, 2.98]}, "guest_off_its_site_Å": 0.1, "largest_move_of_a_host_atom_Å": 0.36, "the_cell's_moment_μB": 0, "highest_filled_orbital": {"eV": -0.23, "percent_on_the_guest": 4}, "lowest_empty_orbital": {"eV": 1.7, "percent_on_the_guest": 14}}}}}, "structure": {"host": {"relaxed_in": "r²SCAN+rVV10", "relaxed_by": "our DFT code", "cell": {"a": 4.338, "c": 6.129}, "sites": [["Ga", "1a", 0, 0, 0], ["Al", "1c", 0.5, 0.5, 0.5], ["Sb", "2g", 0, 0.5, 0.2487]], "starting_structure": "an ordered model of a disordered alloy, made by putting other elements into a structure from the Materials Project or the Crystallography Open Database and relaxing it with the learned potential PET-OMat"}, "defect_in_r²SCAN+rVV10": {"supercell_vectors_Å": [[-4.338, -8.677, -6.129], [4.338, -8.677, 6.129], [-8.677, 4.338, 6.129]], "the_16_nearest_atoms_from_the_guest_by_charge_Å": {"0": [["Sb", 0.05, -2.43, 1.63], ["Sb", 0.06, 2.42, 1.65], ["Sb", 2.37, -0.02, -1.73], ["Sb", -2.34, -0.03, -1.79], ["Al", -2.17, 2.19, 3.03], ["Ga", 0.03, 4.34, -0.12], ["Al", -2.17, -2.24, 3.04], ["Ga", -4.36, -0.04, -0.12], ["Ga", 0.07, -4.38, -0.11], ["Al", 2.26, -2.22, 3.04], ["Al", 2.27, 2.23, 3.05], ["Ga", 4.41, 0.0, -0.05], ["Al", -2.18, 2.18, -3.22], ["Al", 2.24, 2.16, -3.21], ["Al", -2.18, -2.23, -3.22], ["Al", 2.25, -2.21, -3.2]]}}}, "notes": {"on all the methods": ["Charges from +2 to −4 were calculated, in a supercell of 48 atoms whose images lie 11.5 Å apart. There, at one mean-value k-point, away from Γ, VASP relaxed 115 defect structures with PBEsol, and then, with r²SCAN+rVV10, the best at each charge that the defect held. A relaxation stops, often at its first step in the second functional, once it is predicted to gain under 4 meV more in the first or 8 meV in the second (16 after its first step), and that gain is counted. One that runs out of steps may have up to 50 meV left. The size correction (after Kumagai and Oba) uses a static permittivity of 13.6. Of the structures in PBEsol, 60 began from random distortions, at charges of +2, +1, 0, −1 and −2, and 16 of these came to no usable end. Where PBEsol left other forms near the best there, the lowest few were relaxed in r²SCAN+rVV10 too. Last, seven in PBEsol began from the best structure of a nearby charge, which led to a lower state at a charge of 0. That stage, with its finds carried to nearby charges, lowered the first supercell's own state by 0.20 eV at 0 and 0.19 eV at −1. Afterwards the best structure was relaxed again in r²SCAN+rVV10 with another net moment: 0 μB at −4. Such starting structures were picked by the spins that the search, a hybrid or a second code had found in a first pass, by close d orbitals, or by the next charge's new spin. That gave a lower state, in the first supercell by 0.13 eV at −4 (from 2 to 0 μB).", "At a charge of −4 at least one starting structure didn't settle, or moved atoms too far out for this cell, and is left out. The 4f electrons of Gd are held in the core, so any band edge, level or trapping that they would bring is left out.", "An electron that might trap itself beside it wasn't sought.", "Only the nearest neighbours are listed, so longer bonds may be left out.", "Every value leaves out spin–orbit coupling, which in r²SCAN+rVV10 narrows the host's gap by 0.21 eV (28%).", "The host was relaxed with its symmetry kept. On a coarser k-mesh that both codes took, VASP's gap with the supercell's PAW files differs from our DFT code's in HSE06 by +0.032 eV (+2.9%), and in DD-RSH-CAM by +0.132 eV (+11.2%). The conduction-band bottom is set by our DFT code's gap, so depths below it from VASP's cells would change by as much against VASP's own.", "DD-RSH-CAM's share of exact exchange comes from the electronic permittivity in r²SCAN, and wasn't made self-consistent. Fitted to the screening in the random-phase approximation on r²SCAN's bands, its inverse range is 1.15 Å⁻¹.", "The search can still miss a lower structure. In 91 settled defects of a random sample, twelve further random starting structures at each charge that they held lowered the least energy at some Fermi level by over 0.1 eV in 11, in r²SCAN's first supercell. The median of those falls was 0.4 eV (17% of the gap), and the largest 1.9 eV. Counting unstable charges too, 27 of 424 states fell by over 0.1 eV. This record's values include no such further random structures.", "At a charge of 0 and −1, the search's last stage replaced its earlier state, for a gain of under 0.5 eV. That earlier state could still be the lower in a larger supercell or a hybrid.", "To scale any error here, 0.1 eV is 9.1% of this crystal's gap in HSE06. The tests and other runs of ours that the methods' notes cite mostly used earlier builds of the programs."], "on r²SCAN+rVV10": ["Aligned by the mean electrostatic potential, HSE06's valence-band top lies 0.23 eV below r²SCAN+rVV10's, and its conduction-band bottom 0.13 eV above r²SCAN+rVV10's, whose gap is 0.73 eV with the supercell's settings. Unless it is said below, a deep level stays put while those edges move, so its depth changes by that edge's shift.", "With r²SCAN+rVV10, VASP also relaxed the states that are stable or nearly so in a larger supercell, of 96 atoms whose images lie 15.0 Å apart, and corrected them likewise. That changed their energies by +0.20 eV at +1 and +0.07 eV at 0. In that cell they and the perfect crystal were last relaxed with four k-points in place of one, which by itself changed their energies by up to 0.04 eV, except that a state with a trapped or a widely spread carrier kept one, and takes that change from a state without it. The results include those changes, while the structures are the first cell's. Any other charge takes the change of the nearest one that was repeated. Counting from the valence-band top, the first cell alone gave no level in the gap.", "The defect is neutral at every Fermi level, with no level in the gap. No positive state was found to be stable in the gap (though the crossing (+1/0) lies only 0.35 eV inside the valence band). No negative state was found to be stable in the gap (though the crossing (0/−1) lies only 0.43 eV inside the conduction band).", "At a charge of 0, it has 4 Sb at 2.93 Å, where Ga had 4 Sb at 2.65 Å.", "At a charge of +2 it or the atoms near it can rearrange, but the best such structure that was found misses being stable by 0.62 eV where it comes nearest: it has 6 Sb at 2.96 to 3.44 Å, 1 Ga at 3.04 Å and 2 Al at 3.07 to 3.14 Å, where Ga had 4 Sb at 2.65 Å (of which 1 Sb is now 4.43 Å away), and lies 2.1 Å off the site.", "These energies put the crystal 4 meV per atom above its competing phases of other formulas, which is within the functional's error, so it is taken as level with them, which narrows the chemical potentials' range or fixes them.", "With the Fermi level at the valence-band top, the formation energy is 7.22 eV at a charge of −3 and 9.42 eV at −4. By these runs those charges are never stable, and in a larger cell the defect may not keep them.", "At a charge of +1, where it isn't stable, the last carriers may be the band's own, which only so small a cell holds near the defect.", "The chemical potentials rest on energies at 0 K in r²SCAN+rVV10, by our DFT code, of the elements, the host and any competing phases, each relaxed within its symmetry and searched for lower magnetic states in small cells. Those phases were picked from lists of known and predicted crystals by earlier calculations and learned potentials' estimates, so one may have been missed. Unmeasured cells that seem to be only the host with a little of the guest weren't counted.", "The formation energy depends only on the difference between the two chemical potentials, and other pairs may give the same.", "In our DFT code's runs too the 4f electrons of Gd were held in the core, which can put a potential that is counted from the metal some tenths of an eV off."], "on HSE06": ["Our DFT code then relaxed the perfect cell and eight of the defect's structures in HSE06, on the same lattice but without dispersion forces. The perfect cell's atoms moved by up to 0.01 Å, which gained 0.00 eV, and the defect's structures were given the same moves beforehand. The valence-band top and the gap of 1.09 eV are HSE06's by our DFT code for the crystal's own cell, whose atoms were relaxed likewise, but on a k-mesh and with its symmetry kept. That hardly changed the gap.", "At each structure's end our DFT code searched for a lower electronic state, with the net spin free. The atoms were held in that search, so it can miss a state that is lower only once they have moved. For the states that count it found none more than 0.03 eV lower.", "With r²SCAN+rVV10, VASP also relaxed the states that are stable or nearly so in a larger supercell, of 96 atoms whose images lie 15.0 Å apart, and corrected them likewise. That changed their energies by +0.20 eV at +1 and +0.07 eV at 0. In that cell they and the perfect crystal were last relaxed with four k-points in place of one, which by itself changed their energies by up to 0.04 eV, except that a state with a trapped or a widely spread carrier kept one, and takes that change from a state without it. HSE06 wasn't run in that cell, and its energies at those charges are given the same changes. Any other charge takes the change of the nearest one that was repeated.", "The defect is neutral at every Fermi level, with no level found in the gap. No positive state was found to be stable in the gap (though the crossing (+1/0) lies only 0.32 eV inside the valence band). No negative state was found to be stable in the gap.", "Counting from the valence-band top, the study from r²SCAN+rVV10's energies, in the same gap, has no level in the gap.", "At a charge of 0, it has 4 Sb at 2.95 to 2.98 Å, where Ga had 4 Sb at 2.65 Å.", "At a charge of +2 it can rearrange, but the best such structure that was found misses being stable by 0.54 eV where it comes nearest: it has 6 Sb at 2.92 to 3.46 Å, 1 Ga at 3.06 Å and 2 Al at 3.09 to 3.16 Å, where Ga had 4 Sb at 2.65 Å (of which 1 Sb is now 4.42 Å away), and lies 2.0 Å off the site.", "The defect's own relaxation in HSE06 gained 0.02 eV at +2, 0.04 eV at +1, 0.01 eV at 0, 0.00 eV at −1, 0.02 eV at −2, 0.02 eV at −3 and 0.02 eV at −4."], "on DD-RSH-CAM": ["Our DFT code then relaxed the perfect cell and eight of the defect's structures in DD-RSH-CAM, on the same lattice but without dispersion forces. The perfect cell's atoms moved by up to 0.02 Å, which gained 0.02 eV, and the defect's structures were given the same moves beforehand. The valence-band top and the gap of 1.16 eV are DD-RSH-CAM's by our DFT code for the crystal's own cell, whose atoms were relaxed likewise, but on a k-mesh and with its symmetry kept. That narrowed the gap by 0.01 eV. DD-RSH-CAM's share of exact exchange falls from 100% at short range to 8% at long range, which is the inverse of the crystal's electronic permittivity, and is half way between at 0.4 Å.", "At each structure's end our DFT code searched for a lower electronic state, with the net spin free. The atoms were held in that search, so it can miss a state that is lower only once they have moved. For the states that count it found none more than 0.03 eV lower.", "With r²SCAN+rVV10, VASP also relaxed the states that are stable or nearly so in a larger supercell, of 96 atoms whose images lie 15.0 Å apart, and corrected them likewise. That changed their energies by +0.20 eV at +1 and +0.07 eV at 0. In that cell they and the perfect crystal were last relaxed with four k-points in place of one, which by itself changed their energies by up to 0.04 eV, except that a state with a trapped or a widely spread carrier kept one, and takes that change from a state without it. DD-RSH-CAM wasn't run in that cell, and its energies at those charges are given the same changes. Any other charge takes the change of the nearest one that was repeated.", "The defect is neutral at every Fermi level, with no level found in the gap. No positive state was found to be stable in the gap (though the crossing (+1/0) lies only 0.19 eV inside the valence band). No negative state was found to be stable in the gap (though the crossing (0/−1) lies only 0.37 eV inside the conduction band).", "Counting from the valence-band top, the study from r²SCAN+rVV10's energies, in HSE06's gap of 1.1 eV, has no level in the gap.", "At a charge of 0, it has 4 Sb at 2.94 to 2.98 Å, where Ga had 4 Sb at 2.66 Å.", "At a charge of +2 it can rearrange, but the best such structure that was found misses being stable by 0.34 eV where it comes nearest: it has 6 Sb at 2.91 to 3.45 Å, 1 Ga at 3.07 Å and 2 Al at 3.08 to 3.16 Å, where Ga had 4 Sb at 2.66 Å (of which 1 Sb is now 4.37 Å away), and lies 2.0 Å off the site.", "The defect's own relaxation in DD-RSH-CAM gained 0.02 eV at +2, 0.03 eV at +1, 0.00 eV at 0, 0.01 eV at −1, 0.02 eV at −2, 0.02 eV at −3 and 0.03 eV at −4."]}, "run_times": ["HSE06 single point, with a search for lower states, in our DFT code (48 atoms): 212 s on 8 vCPUs (AMD EPYC).", "HSE06 relaxation, with a search for lower states, in our DFT code, 9 runs (48 atoms): 176 to 1,426 s each on 8 vCPUs (AMD EPYC, Intel Xeon).", "HSE06 band edges of the host in our DFT code, 2 runs (4 atoms): 11 to 14 s each on 16 vCPUs (Intel Xeon).", "HSE06 relaxation of the host's own cell in our DFT code (4 atoms): 20 s on 8 vCPUs (Intel Xeon).", "DD-RSH-CAM single point, with a search for lower states, in our DFT code (48 atoms): 269 s on 8 vCPUs (AMD EPYC).", "DD-RSH-CAM relaxation, with a search for lower states, in our DFT code, 9 runs (48 atoms): 201 to 2,599 s each on 8 vCPUs (AMD EPYC, Intel Xeon).", "DD-RSH-CAM band edges of the host in our DFT code, 2 runs (4 atoms): 16 s each on 16 vCPUs (Intel Xeon).", "DD-RSH-CAM relaxation of the host's own cell in our DFT code (4 atoms): 11 s on 8 vCPUs (AMD EPYC).", "HSE06 single point of a reference in our DFT code, 2 runs (2 to 4 atoms): 19 to 39 s each on 8 vCPUs (AMD EPYC).", "r²SCAN+rVV10 single point, with a search for lower states, in our DFT code, 2 runs (48 atoms): 47 to 166 s each on 8 vCPUs (AMD EPYC, Intel Xeon).", "r²SCAN+rVV10 single point of a reference in our DFT code, 2 runs (2 to 4 atoms): 5 to 6 s each on 8 vCPUs (AMD EPYC)."]}